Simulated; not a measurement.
{"formula": "ZrSiSe", "space_group": "P4/nmm", "property": "Seebeck coefficient against doping and temperature", "of": {"carriers": "holes"}, "method": {"name": "Boltzmann equation at a constant relaxation time, on r²SCAN's bands with spin–orbit coupling", "program": "The DFT code and BoltzTraP2 26.3.1", "known_error": "In our tests on six undoped semimetals at 300 K, it had the wrong sign in four, and missed the measured coefficients by 9 to 177 μV/K. In later tests with the DFT code on ScAs and WSi₂, whose bands overlap by over 1 eV, it had the right signs, and missed their small coefficients by up to 7 μV/K. Our only test on a doped crystal whose bands overlap by over 0.1 eV in r²SCAN was Cu₃SbSe₄, which is really a semiconductor, and there it missed measured coefficients by up to 340 μV/K."}, "notes": ["BoltzTraP2 interpolated the bands from 656 k-points that symmetry leaves distinct, and misses further points near the edges by about 10 meV.", "Each mass is that of one parabolic band with as many holes and the same conductivity or Seebeck coefficient. Those are of the holes alone, and count the undoped crystal's own among them.", "The values without an axis are for grains of all orientations side by side.", "While one sign of carrier conducts, the coefficient depends on how the relaxation time changes with energy, and not on its length. The second set of values has scattering in proportion to the density of states, which in doped crystals missed measurements by more, nearly always falling short, and sometimes had the wrong sign. Among undoped semimetals it had the measured sign in CoSi, NbP, NbAs, TaAs and ScAs, but on r²SCAN's bands not in Fe₂VAl.", "Doping only moves the Fermi level in the static crystal's bands, which is crude at 10²¹ per cm³. Phonon drag and polarons are left out, and whether the crystal can be so doped or so heated isn't calculated."], "caution": "Some of these results are doubtful; see the notes after them.", "structure": {"origin_choice": 2, "cell": {"a": 3.604, "c": 8.681}, "sites": [["Zr", "2c", 0.25, 0.25, 0.2485], ["Si", "2a", 0.75, 0.25, 0], ["Se", "2c", 0.25, 0.25, 0.6301]], "relaxed_in": "r²SCAN", "starting_structure": "a measured one from the Crystallography Open Database"}, "values": {"net_doping_per_cm3": [1e+18, 1e+19, 1e+20, 1e+21], "seebeck_coefficient_microvolt_per_K": {"300 K": [11, 13, 34, 35], "600 K": [12, 14, 32, 59], "900 K": [15, 16, 27, 65]}, "seebeck_coefficient_with_scattering_by_density_of_states_microvolt_per_K": {"300 K": [16, 17, 23, 10], "600 K": [19, 19, 22, 23], "900 K": [23, 23, 25, 34]}, "seebeck_coefficient_by_axis_microvolt_per_K": {"a": {"300 K": [18, 20, 42, 34], "600 K": [19, 21, 39, 60], "900 K": [21, 22, 33, 67]}, "c": {"300 K": [-32, -32, -25, 37], "600 K": [-41, -40, -31, 42], "900 K": [-38, -38, -32, 26]}}, "conductivity_over_relaxation_time_1e18_per_ohm_m_s": {"300 K": [69, 69, 75, 210], "600 K": [97, 98, 100, 200], "900 K": [130, 130, 130, 190]}, "conductivity_over_relaxation_time_by_axis_1e18_per_ohm_m_s": {"a": {"300 K": [89, 90, 100, 300], "600 K": [130, 130, 140, 280], "900 K": [170, 170, 180, 270]}, "c": {"300 K": [28, 28, 25, 36], "600 K": [32, 32, 30, 36], "900 K": [37, 37, 36, 37]}}, "undoped_seebeck_coefficient_microvolt_per_K": {"300 K": 11, "600 K": 12, "900 K": 15}, "undoped_seebeck_coefficient_with_scattering_by_density_of_states_microvolt_per_K": {"300 K": 16, "600 K": 18, "900 K": 23}, "undoped_seebeck_coefficient_by_axis_microvolt_per_K": {"a": {"300 K": 17, "600 K": 19, "900 K": 21}, "c": {"300 K": -32, "600 K": -41, "900 K": -38}}, "undoped_conductivity_over_relaxation_time_1e18_per_ohm_m_s": {"300 K": 69, "600 K": 97, "900 K": 130}, "undoped_conductivity_over_relaxation_time_by_axis_1e18_per_ohm_m_s": {"a": {"300 K": 89, "600 K": 130, "900 K": 170}, "c": {"300 K": 28, "600 K": 32, "900 K": 37}}, "undoped_carriers_of_each_sign_per_cm3": {"300 K": 1.1e+20, "600 K": 1.9e+20, "900 K": 3.2e+20}, "fermi_level_below_the_valence_band_top_eV": {"300 K": [0.1, 0.1, 0.12, 0.28], "600 K": [0.1, 0.1, 0.12, 0.27], "900 K": [0.11, 0.11, 0.12, 0.26]}, "conductivity_mass_in_electron_masses": {"300 K": [0.073, 0.074, 0.08, 0.14], "600 K": [0.097, 0.097, 0.1, 0.15], "900 K": [0.12, 0.12, 0.13, 0.16]}, "seebeck_mass_in_electron_masses": {"300 K": [0.91, 0.91, 0.97, 1.2], "600 K": [1.1, 1.1, 1.1, 1.1], "900 K": [1.1, 1.1, 1.1, 1.1]}, "highest_power_factor_over_relaxation_time_1e10_W_per_m_K2_s": {"300 K": 35, "600 K": 72, "900 K": 82}, "doping_at_that_power_factor_per_cm3": {"300 K": 5e+20, "600 K": 8e+20, "900 K": 1e+21}, "seebeck_coefficient_at_that_power_factor_microvolt_per_K": {"300 K": 50, "600 K": 64, "900 K": 65}, "overlap_of_these_bands_eV": 0.21}, "ground_state": {"method": "r²SCAN", "program": "dft", "energy_above_hull_meV_per_atom": 0, "magnetic_order": "none"}, "notes_on_the_results": {"notes": ["The undoped crystal's own electrons and holes change the coefficient by 10 μV/K or more up to 10²⁰ per cm³ at 300 K, up to 10²⁰ at 600 K and up to 10²¹ at 900 K, and the second set's often at heavier doping and lower temperature too. Those values hang on the overlap, and on giving electrons and holes the same relaxation time. r²SCAN can close a real gap. HSE06 gives these bands no gap.", "The bands have an overlap of 0.21 eV, against an overlap of 0.25 eV without spin–orbit coupling. A narrow gap or an overlap can change much with the method, and these results with it.", "Within 0.3 eV of their top, the valence bands have maxima at a point near k = (0.42, 0, 0.5) (4 valleys), at a point near k = (0.19, 0.19, 0.02) (4 valleys, 0.02 eV lower) and at a point near k = (0.35, 0.07, 0) (8 valleys, 0.16 eV lower). Here k is in the reciprocal axes of the conventional cell. Valleys with a barrier of under 15 meV between them count as one.", "If the real crystal has a gap, even HSE06 may leave it too narrow or closed, since the structure was relaxed without one, which can move the bonds that set it.", "The undoped values hang on the overlap, and the coefficient above all on the assumption that electrons and holes have the same relaxation time.", "The highest power factor is sought among the dopings of 10¹⁷ to 10²¹ per cm³ that give the coefficient the carriers' own sign, and leave the Fermi level within 0.5 eV of the overlap. At 900 K it is still rising at one of those limits. At 300, 600 and 900 K its coefficient is under 100 μV/K in size, so the carriers' own conduction of heat would leave a poor thermoelectric."]}, "run_times": {"this_property": ["r²SCAN+SOC single point with band energies, 4 runs (6 atoms, 432 k-points): from 9 s (bands at 42 k-points) to 23 s (bands at 258 k-points) on 16 vCPUs (AMD EPYC), summing to 68 s.", "BoltzTraP2, band interpolation and Boltzmann transport (6 atoms, 6 bands, 656 irreducible k-points): 19 s on 4 vCPUs (AMD EPYC).", "BoltzTraP2, band interpolation and search for valleys (6 atoms, 6 bands, 656 irreducible k-points): 17 s on 4 vCPUs (AMD EPYC).", "Together these used 21 vCPU-minutes."]}}